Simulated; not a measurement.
{"formula": "LiAl(CN2)2", "space_group": "Pbcn", "property": "infrared spectrum", "method": {"name": "r²SCAN, from the harmonic vibrations at Γ and the Born charges", "program": "dft", "known_error": "In our tests of r²SCAN on 200 measured infrared and Raman lines of 41 crystals, half of the frequencies were within 1.6% and nine in ten within 7%, soft ones worst, but no intensity was compared with a measurement."}, "notes": ["By symmetry, the optical modes are 11Ag + 13B1g + 11B2g + 13B3g, seen in Raman spectra alone; 12B1u + 10B2u + 12B3u, seen in infrared spectra alone; and 11Au, seen in neither.", "Only a few kinds of bond are examined in naming a mode's motion, so it may also stretch others.", "The lines are at their harmonic, transverse frequencies. Stability away from Γ wasn't calculated. Intensities are areas, averaged over directions and for a mole of the formula as it's written. A relative one has the largest as 100, and is null where symmetry forbids the line. Brackets give the direction of the field that is absorbed. Only the main shares of the kinetic energy are given.", "The remaining notes are on the crystal's structure and ground state.", "The gap in r²SCAN is typically 20 to 30% too narrow, by our tests."], "values": {"infrared_active_lines": 34, "strongest_line_cm-1": 2174, "its_intensity_km_per_mol": 4389, "total_intensity_km_per_mol": 8727, "highest_polar_longitudinal_frequency_cm-1": 2311, "lines": [{"frequency_cm-1": 81, "symmetry": "Au", "relative_intensity": null, "raman_active": false, "kinetic_energy": "N 66%, Al 27%", "motion": "turns CN₂ groups"}, {"frequency_cm-1": 82, "symmetry": "B3u (∥ a)", "relative_intensity": 0, "raman_active": false, "kinetic_energy": "N 64%, Al 29%", "motion": "turns CN₂ groups"}, {"frequency_cm-1": 154, "symmetry": "B3g", "relative_intensity": null, "raman_active": true, "kinetic_energy": "N 67%, C 30%", "motion": "shifts CN₂ groups"}, {"frequency_cm-1": 155, "symmetry": "B1u (∥ c)", "relative_intensity": 0, "raman_active": false, "kinetic_energy": "N 70%, C 24%", "motion": "shifts CN₂ groups"}, {"frequency_cm-1": 195, "symmetry": "B3u (∥ a)", "relative_intensity": 0, "raman_active": false, "kinetic_energy": "N 82%"}, {"frequency_cm-1": 199, "symmetry": "Ag", "relative_intensity": null, "raman_active": true, "kinetic_energy": "N 68%, C 31%", "motion": "shifts CN₂ groups"}, {"frequency_cm-1": 209, "symmetry": "Au", "relative_intensity": null, "raman_active": false, "kinetic_energy": "N 75%, C 25%", "motion": "shifts CN₂ groups"}, {"frequency_cm-1": 223, "symmetry": "B1g", "relative_intensity": null, "raman_active": true, "kinetic_energy": "N 74%, C 20%", "motion": "shifts CN₂ groups"}, {"frequency_cm-1": 235, "symmetry": "Ag", "relative_intensity": null, "raman_active": true, "kinetic_energy": "N 49%, Al 25%, C 19%", "motion": "shifts CN₂ groups"}, {"frequency_cm-1": 236, "symmetry": "B1g", "relative_intensity": null, "raman_active": true, "kinetic_energy": "N 64%, Li 18%, C 16%"}, {"frequency_cm-1": 241, "symmetry": "B1u (∥ c)", "relative_intensity": 0, "raman_active": false, "kinetic_energy": "N 62%, C 18%", "motion": "shifts CN₂ groups"}, {"frequency_cm-1": 244, "symmetry": "B1u (∥ c)", "relative_intensity": 5, "raman_active": false, "kinetic_energy": "Li 82%"}, {"frequency_cm-1": 247, "symmetry": "B3u (∥ a)", "relative_intensity": 0, "raman_active": false, "kinetic_energy": "Li 82%"}, {"frequency_cm-1": 247, "symmetry": "B3g", "relative_intensity": null, "raman_active": true, "kinetic_energy": "N 77%"}, {"frequency_cm-1": 252, "symmetry": "B1g", "relative_intensity": null, "raman_active": true, "kinetic_energy": "N 70%"}, {"frequency_cm-1": 252, "symmetry": "B2g", "relative_intensity": null, "raman_active": true, "kinetic_energy": "N 94%", "motion": "turns CN₂ groups"}, {"frequency_cm-1": 255, "symmetry": "B2g", "relative_intensity": null, "raman_active": true, "kinetic_energy": "N 52%, Al 30%"}, {"frequency_cm-1": 262, "symmetry": "B3g", "relative_intensity": null, "raman_active": true, "kinetic_energy": "Li 73%, N 17%"}, {"frequency_cm-1": 262, "symmetry": "B2u (∥ b)", "relative_intensity": 0, "raman_active": false, "kinetic_energy": "N 75%"}, {"frequency_cm-1": 268, "symmetry": "B2u (∥ b)", "relative_intensity": 7, "raman_active": false, "kinetic_energy": "Li 71%, N 18%"}, {"frequency_cm-1": 270, "symmetry": "B1g", "relative_intensity": null, "raman_active": true, "kinetic_energy": "Li 79%"}, {"frequency_cm-1": 273, "symmetry": "Au", "relative_intensity": null, "raman_active": false, "kinetic_energy": "Li 75%, N 21%"}, {"frequency_cm-1": 274, "symmetry": "Ag", "relative_intensity": null, "raman_active": true, "kinetic_energy": "Li 69%, N 19%"}, {"frequency_cm-1": 280, "symmetry": "B2g", "relative_intensity": null, "raman_active": true, "kinetic_energy": "Li 58%, N 35%"}, {"frequency_cm-1": 281, "symmetry": "B3u (∥ a)", "relative_intensity": 0, "raman_active": false, "kinetic_energy": "Li 57%, N 18%"}, {"frequency_cm-1": 286, "symmetry": "B3g", "relative_intensity": null, "raman_active": true, "kinetic_energy": "N 42%, Al 21%, Li 21%"}, {"frequency_cm-1": 291, "symmetry": "B1u (∥ c)", "relative_intensity": 0, "raman_active": false, "kinetic_energy": "Li 75%, Al 16%"}, {"frequency_cm-1": 296, "symmetry": "B3u (∥ a)", "relative_intensity": 12, "raman_active": false, "kinetic_energy": "N 48%, Li 35%"}, {"frequency_cm-1": 297, "symmetry": "B3g", "relative_intensity": null, "raman_active": true, "kinetic_energy": "Li 71%, Al 23%"}, {"frequency_cm-1": 306, "symmetry": "B1g", "relative_intensity": null, "raman_active": true, "kinetic_energy": "Li 78%"}, {"frequency_cm-1": 309, "symmetry": "Ag", "relative_intensity": null, "raman_active": true, "kinetic_energy": "N 40%, Al 26%, Li 18%"}, {"frequency_cm-1": 311, "symmetry": "B1g", "relative_intensity": null, "raman_active": true, "kinetic_energy": "Al 45%, N 28%, Li 18%"}, {"frequency_cm-1": 317, "symmetry": "B2g", "relative_intensity": null, "raman_active": true, "kinetic_energy": "N 59%, C 28%", "motion": "shifts CN₂ groups"}, {"frequency_cm-1": 320, "symmetry": "B2u (∥ b)", "relative_intensity": 0, "raman_active": false, "kinetic_energy": "N 64%, Al 17%"}, {"frequency_cm-1": 323, "symmetry": "B3g", "relative_intensity": null, "raman_active": true, "kinetic_energy": "Al 40%, N 39%"}, {"frequency_cm-1": 328, "symmetry": "Au", "relative_intensity": null, "raman_active": false, "kinetic_energy": "N 68%, C 29%", "motion": "shifts CN₂ groups"}, {"frequency_cm-1": 336, "symmetry": "B1u (∥ c)", "relative_intensity": 2, "raman_active": false, "kinetic_energy": "N 66%, Al 18%, C 16%"}, {"frequency_cm-1": 353, "symmetry": "B3u (∥ a)", "relative_intensity": 1, "raman_active": false, "kinetic_energy": "N 64%, C 18%"}, {"frequency_cm-1": 353, "symmetry": "Ag", "relative_intensity": null, "raman_active": true, "kinetic_energy": "N 78%", "motion": "turns CN₂ groups"}, {"frequency_cm-1": 360, "symmetry": "Au", "relative_intensity": null, "raman_active": false, "kinetic_energy": "N 57%, C 33%", "motion": "shifts CN₂ groups"}, {"frequency_cm-1": 360, "symmetry": "B2g", "relative_intensity": null, "raman_active": true, "kinetic_energy": "N 67%, C 32%", "motion": "shifts CN₂ groups"}, {"frequency_cm-1": 368, "symmetry": "B1u (∥ c)", "relative_intensity": 4, "raman_active": false, "kinetic_energy": "N 59%, Al 33%"}, {"frequency_cm-1": 394, "symmetry": "B2u (∥ b)", "relative_intensity": 2, "raman_active": false, "kinetic_energy": "N 59%, Al 25%"}, {"frequency_cm-1": 405, "symmetry": "B3g", "relative_intensity": null, "raman_active": true, "kinetic_energy": "N 88%", "motion": "turns CN₂ groups"}, {"frequency_cm-1": 408, "symmetry": "B1g", "relative_intensity": null, "raman_active": true, "kinetic_energy": "Al 76%, N 18%"}, {"frequency_cm-1": 410, "symmetry": "B2u (∥ b)", "relative_intensity": 6, "raman_active": false, "kinetic_energy": "N 53%, Al 31%, C 16%", "motion": "stretches Al–N"}, {"frequency_cm-1": 412, "symmetry": "B3u (∥ a)", "relative_intensity": 2, "raman_active": false, "kinetic_energy": "Al 51%, N 28%, C 20%", "motion": "stretches Al–N"}, {"frequency_cm-1": 427, "symmetry": "Ag", "relative_intensity": null, "raman_active": true, "kinetic_energy": "N 83%", "motion": "turns CN₂ groups"}, {"frequency_cm-1": 429, "symmetry": "B2g", "relative_intensity": null, "raman_active": true, "kinetic_energy": "N 44%, Al 31%, C 17%"}, {"frequency_cm-1": 442, "symmetry": "B1u (∥ c)", "relative_intensity": 3, "raman_active": false, "kinetic_energy": "N 67%, Al 19%", "motion": "turns CN₂ groups"}, {"frequency_cm-1": 443, "symmetry": "B3u (∥ a)", "relative_intensity": 33, "raman_active": false, "kinetic_energy": "Al 60%, N 27%", "motion": "stretches Al–N"}, {"frequency_cm-1": 447, "symmetry": "Ag", "relative_intensity": null, "raman_active": true, "kinetic_energy": "N 56%, C 25%, Al 19%", "motion": "shifts CN₂ groups"}, {"frequency_cm-1": 447, "symmetry": "B1g", "relative_intensity": null, "raman_active": true, "kinetic_energy": "N 61%, C 21%, Al 16%", "motion": "stretches Al–N"}, {"frequency_cm-1": 453, "symmetry": "B3g", "relative_intensity": null, "raman_active": true, "kinetic_energy": "N 48%, C 28%, Al 24%", "motion": "stretches Al–N"}, {"frequency_cm-1": 463, "symmetry": "B1g", "relative_intensity": null, "raman_active": true, "kinetic_energy": "N 49%, Al 27%, C 23%", "motion": "stretches Al–N"}, {"frequency_cm-1": 471, "symmetry": "Au", "relative_intensity": null, "raman_active": false, "kinetic_energy": "N 67%, Al 19%", "motion": "turns CN₂ groups"}, {"frequency_cm-1": 471, "symmetry": "B2u (∥ b)", "relative_intensity": 0, "raman_active": false, "kinetic_energy": "N 71%, C 29%"}, {"frequency_cm-1": 486, "symmetry": "Au", "relative_intensity": null, "raman_active": false, "kinetic_energy": "Al 40%, N 31%, C 20%", "motion": "stretches Al–N"}, {"frequency_cm-1": 495, "symmetry": "B2g", "relative_intensity": null, "raman_active": true, "kinetic_energy": "N 35%, Al 34%, C 25%", "motion": "stretches Al–N"}, {"frequency_cm-1": 511, "symmetry": "B3g", "relative_intensity": null, "raman_active": true, "kinetic_energy": "Al 74%, Li 16%", "motion": "stretches Al–N"}, {"frequency_cm-1": 531, "symmetry": "B1u (∥ c)", "relative_intensity": 0, "raman_active": false, "kinetic_energy": "Al 77%, Li 18%"}, {"frequency_cm-1": 661, "symmetry": "B3g", "relative_intensity": null, "raman_active": true, "kinetic_energy": "C 64%, N 35%", "motion": "bends CN₂ groups"}, {"frequency_cm-1": 662, "symmetry": "B1u (∥ c)", "relative_intensity": 2, "raman_active": false, "kinetic_energy": "C 64%, N 36%", "motion": "bends CN₂ groups"}, {"frequency_cm-1": 663, "symmetry": "B2u (∥ b)", "relative_intensity": 4, "raman_active": false, "kinetic_energy": "C 63%, N 36%", "motion": "bends CN₂ groups"}, {"frequency_cm-1": 663, "symmetry": "Ag", "relative_intensity": null, "raman_active": true, "kinetic_energy": "C 62%, N 37%", "motion": "bends CN₂ groups"}, {"frequency_cm-1": 684, "symmetry": "Au", "relative_intensity": null, "raman_active": false, "kinetic_energy": "C 61%, N 39%", "motion": "bends CN₂ groups"}, {"frequency_cm-1": 686, "symmetry": "B1g", "relative_intensity": null, "raman_active": true, "kinetic_energy": "C 60%, N 39%", "motion": "bends CN₂ groups"}, {"frequency_cm-1": 687, "symmetry": "B3u (∥ a)", "relative_intensity": 0, "raman_active": false, "kinetic_energy": "C 62%, N 37%", "motion": "bends CN₂ groups"}, {"frequency_cm-1": 690, "symmetry": "B2g", "relative_intensity": null, "raman_active": true, "kinetic_energy": "C 59%, N 40%", "motion": "bends CN₂ groups"}, {"frequency_cm-1": 694, "symmetry": "Ag", "relative_intensity": null, "raman_active": true, "kinetic_energy": "C 59%, N 41%", "motion": "bends CN₂ groups"}, {"frequency_cm-1": 696, "symmetry": "B1u (∥ c)", "relative_intensity": 4, "raman_active": false, "kinetic_energy": "C 58%, N 40%", "motion": "bends CN₂ groups"}, {"frequency_cm-1": 717, "symmetry": "B2g", "relative_intensity": null, "raman_active": true, "kinetic_energy": "C 57%, N 43%", "motion": "bends CN₂ groups"}, {"frequency_cm-1": 719, "symmetry": "B3u (∥ a)", "relative_intensity": 0, "raman_active": false, "kinetic_energy": "C 57%, N 42%", "motion": "bends CN₂ groups"}, {"frequency_cm-1": 720, "symmetry": "B1g", "relative_intensity": null, "raman_active": true, "kinetic_energy": "C 54%, N 46%", "motion": "bends CN₂ groups"}, {"frequency_cm-1": 722, "symmetry": "Au", "relative_intensity": null, "raman_active": false, "kinetic_energy": "C 51%, N 48%", "motion": "bends CN₂ groups"}, {"frequency_cm-1": 732, "symmetry": "B3g", "relative_intensity": null, "raman_active": true, "kinetic_energy": "C 54%, N 45%", "motion": "bends CN₂ groups"}, {"frequency_cm-1": 732, "symmetry": "B2u (∥ b)", "relative_intensity": 0, "raman_active": false, "kinetic_energy": "C 53%, N 47%", "motion": "bends CN₂ groups"}, {"frequency_cm-1": 1351, "symmetry": "B3u (∥ a)", "relative_intensity": 2, "raman_active": false, "kinetic_energy": "N 99%", "motion": "stretches C–N symmetrically"}, {"frequency_cm-1": 1352, "symmetry": "B2u (∥ b)", "relative_intensity": 0, "raman_active": false, "kinetic_energy": "N 99%", "motion": "stretches C–N symmetrically"}, {"frequency_cm-1": 1362, "symmetry": "Au", "relative_intensity": null, "raman_active": false, "kinetic_energy": "N 99%", "motion": "stretches C–N symmetrically"}, {"frequency_cm-1": 1362, "symmetry": "B1u (∥ c)", "relative_intensity": 0, "raman_active": false, "kinetic_energy": "N 98%", "motion": "stretches C–N symmetrically"}, {"frequency_cm-1": 1364, "symmetry": "B1g", "relative_intensity": null, "raman_active": true, "kinetic_energy": "N 100%", "motion": "stretches C–N symmetrically"}, {"frequency_cm-1": 1371, "symmetry": "B3g", "relative_intensity": null, "raman_active": true, "kinetic_energy": "N 99%", "motion": "stretches C–N symmetrically"}, {"frequency_cm-1": 1374, "symmetry": "B2g", "relative_intensity": null, "raman_active": true, "kinetic_energy": "N 99%", "motion": "stretches C–N symmetrically"}, {"frequency_cm-1": 1386, "symmetry": "Ag", "relative_intensity": null, "raman_active": true, "kinetic_energy": "N 100%", "motion": "stretches C–N symmetrically"}, {"frequency_cm-1": 2094, "symmetry": "B3g", "relative_intensity": null, "raman_active": true, "kinetic_energy": "C 71%, N 28%", "motion": "stretches C–N antisymmetrically"}, {"frequency_cm-1": 2096, "symmetry": "B1u (∥ c)", "relative_intensity": 2, "raman_active": false, "kinetic_energy": "C 71%, N 28%", "motion": "stretches C–N antisymmetrically"}, {"frequency_cm-1": 2108, "symmetry": "Au", "relative_intensity": null, "raman_active": false, "kinetic_energy": "C 71%, N 29%", "motion": "stretches C–N antisymmetrically"}, {"frequency_cm-1": 2130, "symmetry": "Ag", "relative_intensity": null, "raman_active": true, "kinetic_energy": "C 70%, N 30%", "motion": "stretches C–N antisymmetrically"}, {"frequency_cm-1": 2132, "symmetry": "B1g", "relative_intensity": null, "raman_active": true, "kinetic_energy": "C 70%, N 30%", "motion": "stretches C–N antisymmetrically"}, {"frequency_cm-1": 2137, "symmetry": "B2u (∥ b)", "relative_intensity": 6, "raman_active": false, "kinetic_energy": "C 70%, N 30%", "motion": "stretches C–N antisymmetrically"}, {"frequency_cm-1": 2174, "symmetry": "B3u (∥ a)", "relative_intensity": 100, "raman_active": false, "kinetic_energy": "C 73%, N 27%", "motion": "stretches C–N antisymmetrically"}, {"frequency_cm-1": 2315, "symmetry": "B2g", "relative_intensity": null, "raman_active": true, "kinetic_energy": "C 69%, N 31%", "motion": "stretches C–N antisymmetrically"}]}, "structure": {"cell": {"a": 9.17, "b": 6.406, "c": 5.381}, "sites": [["Li", "4c", 0, 0.1177, 0.25], ["Al", "4c", 0, 0.6216, 0.25], ["C", "8d", 0.2464, 0.3697, 0.088], ["N", "8d", 0.1138, 0.3986, 0.0659], ["N", "8d", 0.1238, 0.1549, 0.6081]], "relaxed_in": "r²SCAN", "starting_structure": "a calculated one from the Materials Project"}, "ground_state": {"method": "r²SCAN", "program": "dft", "energy_above_hull_meV_per_atom": 0, "magnetic_order": "none"}, "notes_on_the_results": {"notes": ["The Born charges, as means over directions and each element's atoms, are 1.23 for Li, 3.70 for Al, 1.36 for C and −1.91 for N. A line's dipole needn't follow from the mean Born charges, since their principal values run from 3.12 to 4.81 for Al, from 0.12 to 3.78 for C and from −3.69 to −0.92 for N."]}, "run_times": {"this_property": ["r²SCAN DFPT Γ-point phonons, permittivity and Born charges with their ground state (32 atoms, 36 k-points, further k-points of its own for the field's response): 63 s on 16 vCPUs (Intel Xeon)."]}}